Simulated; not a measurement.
{"formula": "VMnB", "space_group": "P-62m", "property": "electric field gradients and quadrupole couplings", "method": {"name": "r²SCAN", "program": "dft", "known_error": "In our tests on 74 crystals, 83 quadrupole couplings of various elements lay typically 10% from the measured ones, and within 25% four times in five, though small ones can be far off."}, "notes": ["The gradients are for atoms at rest. Vzz is the tensor's principal value of largest size. A coupling is the size of eQVzz/h, for the isotope's tabulated quadrupole moment Q (Stone, IAEA, INDC(NDS)-0833, 2021). A site's number counts its element's sites in the structure's order."], "caution": "Some of these results are doubtful; see the notes after them.", "structure": {"cell": {"a": 5.844, "c": 2.867}, "sites": [["V", "3f", 0.4098, 0, 0], ["Mn", "3g", 0.7459, 0, 0.5], ["B", "1a", 0, 0, 0], ["B", "2d", "1/3", "2/3", 0.5]], "relaxed_in": "r²SCAN", "starting_structure": "a calculated one from the Open Quantum Materials Database"}, "values": {"sites": {"V": {"Vzz_1e21_V_per_m2": 1.77, "asymmetry": 0.11, "isotope": "51V", "quadrupole_coupling_size_MHz": 2.22, "highest_NQR_line_MHz": 0.476}, "Mn": {"Vzz_1e21_V_per_m2": 4.39, "asymmetry": 0.73, "isotope": "55Mn", "quadrupole_coupling_size_MHz": 35.0, "highest_NQR_line_MHz": 9.68}, "B1": {"Vzz_1e21_V_per_m2": -0.04}, "B2": {"Vzz_1e21_V_per_m2": 0.68, "asymmetry": 0.0, "Vzz_axis": "along c", "isotope": "11B", "quadrupole_coupling_size_MHz": 0.669, "highest_NQR_line_MHz": 0.335}}}, "ground_state": {"method": "r²SCAN", "program": "dft", "energy_above_hull_meV_per_atom": 69, "magnetic_order": "none"}, "notes_on_the_results": {"notes": ["By Löwdin's projections, B1's p orbital along the axis of Vzz holds 0.92 electrons, and the two across it 0.99 each on average; B2's p orbital along the axis of Vzz holds 0.86 electrons, and the two across it 1.00 each on average. These counts move charge from anions to cations, so they compare only between sites with like neighbours, and to about 0.03 electron. In our tests an imbalance of under 0.2 electron followed the gradient poorly.", "At V and Mn, a coarser mesh of k-points may change the gradient by up to a quarter, or by 0.04 × 10²¹ V/m² where it is small.", "At B1 the asymmetry comes out as 0.00, with Vzz along c, and 11B's coupling and highest NQR line as 0.038 and 0.019 MHz. Only Vzz is given as a value, and it shows only that the gradient is near zero, since in a metal so small a one may be mostly the k-mesh's noise."]}, "run_times": {"this_property": ["r²SCAN single point with electric field gradients (9 atoms, 5,488 k-points): 18 s on 16 vCPUs (AMD EPYC).", "r²SCAN single point with electric field gradients (9 atoms, 2,662 k-points): 25 s on 4 vCPUs (AMD EPYC).", "r²SCAN single point (9 atoms, 1,377 k-points): 20 s on 4 vCPUs (AMD EPYC).", "Together these used 7.8 vCPU-minutes."]}}